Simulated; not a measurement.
{"formula": "Ce3Cu4Ge4", "space_group": "Immm", "property": "relaxed structure and formation energy", "method": {"name": "r²SCAN", "program": "dft", "known_error": "On alloys and other crystals with few anions or none in our tests, it missed measured formation enthalpies by 0.05 eV per atom and volumes by 1.5% on average."}, "notes": ["A learned potential took the relaxation's first steps, and DFT finished it. No distortion of lower symmetry was looked for, except any that an order of spins or orbitals brings, so the crystal may be unstable against one.", "The hull is built from a list of measured and predicted phases of these elements, in the same method. Most of those were relaxed by a learned potential and then loosely by DFT, which in a few left the potential's cell as it was.", "In our tests the cohesive energies of 22 transition metals missed by 0.4 eV per atom on average, and a compound carries its elements' errors in proportion.", "The states at the Fermi level are averaged over about 0.1 eV.", "A label such as Ce1 counts that element's sites, in the structure's order.", "The formation energy is relative to fcc Ce, fcc Cu and diamond Ge.", "The relaxed crystal is itself among the listed phases, one from the Materials Project.", "r²SCAN leaves the 4f electron of trivalent Ce at the Fermi level, which can make an insulator a metal. A partly filled 4f shell has several states in r²SCAN, and a calculation can end in one that is up to 0.1 eV per atom above the lowest.", "r²SCAN can give a metal moments that are too large, or that the real one lacks, and can choose the wrong order.", "The moment on Ce is the spin alone, without the orbital moment, which opposes the spin and is usually larger."], "caution": "Some of these results are doubtful; see the notes after them.", "values": {"formation_energy_eV_per_atom": -0.614, "energy_above_hull_meV_per_atom": 24, "cohesive_energy_eV_per_atom": 4.52, "band_gap_eV": 0.0, "states_at_fermi_level_per_eV_per_atom": 0.65, "unenhanced_sommerfeld_coefficient_mJ_per_K2_per_mol_of_atoms": 1.53, "density_g_per_cm3": 7.72, "volume_Å3_per_atom": 18.87, "magnetic_order": "antiferromagnetic", "kind_of_order_is_decided_in_this_method": false, "net_moment_μB_per_formula_unit": 0.0, "dimensions_of_bonding": 3, "is_polar": false, "nearest_neighbours_Å": {"Cu–Cu": 2.47, "Cu–Ge": 2.5, "Ge–Ge": 2.5, "Ce–Ge": 3.02}, "neighbours": {"Ce1": "6 Ge (4 at 3.02 and 2 at 3.08 Å), 8 Cu at 3.43 Å and 4 Ce at 3.86 Å", "Ce2": "8 Ge (2 at 3.04, 4 at 3.16 and 2 at 3.54 Å), 6 Cu (4 at 3.06 and 2 at 3.11 Å) and 3 Ce (1 at 3.85 and 2 at 3.86 Å)", "Cu": "1 Cu at 2.47 Å, 4 Ge (1 at 2.50, 2 at 2.61 and 1 at 2.71 Å) and 5 Ce (2 at 3.06, 1 at 3.11 and 2 at 3.43 Å) [2 more Cu at 3.38 Å]", "Ge1": "1 Ge at 2.50 Å, 2 Cu at 2.50 Å and 6 Ce (2 at 3.02 and 4 at 3.16 Å)", "Ge2": "6 Cu (4 at 2.61 and 2 at 2.71 Å) and 5 Ce (2 at 3.04, 1 at 3.08 and 2 at 3.54 Å)"}, "lowest_mixture_of_other_formulas": [{"formula": "CeCuGe", "space_group": "P6_3/mmc", "share_of_atoms": 0.545, "formation_energy_eV_per_atom": -0.696, "structure_is_from": "the Materials Project"}, {"formula": "CeCu2Ge2", "space_group": "I4/mmm", "share_of_atoms": 0.455, "formation_energy_eV_per_atom": -0.568, "structure_is_from": "the Materials Project"}], "energy_above_that_mixture_meV_per_atom": 24}, "structure": {"cell": {"a": 4.357, "b": 6.686, "c": 14.253}, "sites": [["Ce", "2a", 0, 0, 0], ["Ce", "4j", 0.5, 0, 0.3651], ["Cu", "8l", 0, 0.3155, 0.3354], ["Ge", "4h", 0, 0.1869, 0.5], ["Ge", "4i", 0, 0, 0.2162]], "relaxed_in": "r²SCAN", "before_relaxation": {"source": "a calculated one from the Materials Project", "space_group": "Immm", "cell": {"a": 4.358, "b": 6.667, "c": 14.156}, "sites": [["Ce", "2a", 0, 0, 0], ["Ce", "4j", 0.5, 0, 0.3679], ["Cu", "8l", 0, 0.3126, 0.3334], ["Ge", "4h", 0, 0.1906, 0.5], ["Ge", "4i", 0, 0, 0.2164]]}}, "notes_on_the_results": {"notes": ["Another structure of this formula, one from OQMD in space group Immm too but with its atoms arranged differently, lies 22 meV per atom below the crystal. That structure has a formation energy of −0.636 eV per atom and 19.5 Å³ per atom, and is listed with 11 atoms in its primitive cell. On its own mesh of k-points, that structure's gap is zero in r²SCAN.", "The magnetic order is undecided, since the states that were compared may fill their orbitals differently."]}, "run_times": {"relaxation_and_ground_state": ["r²SCAN single point, 5 runs: from 49 s (11 atoms, 48 k-points, spin-polarised) to 8.4 min (11 atoms, 480 k-points, spin-polarised) on 4 vCPUs, summing to 22 min.", "r²SCAN single point, 10 runs (spin-polarised, light settings): from 54 s (11 atoms, 240 k-points) to 20 min (22 atoms, 120 k-points) on 16 vCPUs (AMD EPYC), summing to 51 min.", "r²SCAN single point, 3 runs (22 atoms, spin-polarised): from 30 s to 5.8 min (both of those: 120 k-points, light settings) on one H100 GPU, summing to 9.3 min.", "r²SCAN relaxation (11 atoms, 192 k-points, spin-polarised, 6 steps): 32 s on one H100 GPU.", "r²SCAN relaxation (22 atoms, 120 k-points, spin-polarised, 4 steps): 26 min on 16 vCPUs (AMD EPYC).", "r²SCAN relaxation (22 atoms, 240 k-points, spin-polarised, 2 steps): 19 min on 32 vCPUs (AMD EPYC).", "r²SCAN relaxation, with its SCF unconverged, 2 runs (22 atoms, spin-polarised): 37 s (120 k-points) and 68 s (240 k-points) on one H100 GPU.", "r²SCAN single point with band energies, 2 runs (22 atoms, 240 k-points, bands at 172 k-points, spin-polarised): 4.2 to 4.4 min each on one H100 GPU.", "Together these used 32 vCPU-hours and 20 min of an H100."]}}